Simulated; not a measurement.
{"material": "amorphous Ge₄₀S₃₄Se₂₆", "nominal_atomic_percent": {"Ge": 40.0, "S": 34.0, "Se": 26.0}, "how_its_cells_were_made": "A learned potential (a NEP) cooled 6 melts of about 100 atoms (starting temperature 1200 K) at 0.7 K/ps, under 0.3 GPa, and another, PET-MAD, annealed them. VASP, in r²SCAN+rVV10 without spin, then relaxed each glass's atoms and volume at 0 K. The melts were cooled under a load, which was chosen to bring six trial glasses near their measured densities. So fast a quench leaves more disorder than a real glass has, and the composition may really crystallise or unmix.", "cell": "Number 2 of 6. One cell's values scatter about the glass's.", "atoms_in_the_cell": {"Ge": 40, "S": 34, "Se": 26}, "structure": {"method": "A learned potential's quench, last relaxed in r²SCAN+rVV10 by our DFT code.", "cubic_cell_side_angstrom": 13.906, "positions_angstrom": {"Ge": [[5.84, 4.06, 8.74], [5.47, 12.27, 1.95], [6.78, 9.74, 0.09], [0.58, 4.66, 6.63], [12.16, 3.27, 1.51], [9.01, 10.3, 11.52], [12.85, 12.11, 11.99], [11.13, 8.11, 4.92], [1.04, 4.99, 12.31], [7.96, 9.94, 8.25], [10.02, 1.32, 4.1], [13.29, 9.19, 1.87], [3.35, 8.53, 13.79], [1.06, 3.3, 3.95], [7.27, 0.8, 8.59], [1.11, 11.8, 13.44], [1.52, 10.32, 10.02], [9.96, 3.25, 7.32], [6.25, 13.7, 5.24], [11.12, 11.98, 4.4], [2.07, 6.77, 10.73], [0.8, 0.76, 11.45], [5.26, 7.5, 8.75], [3.12, 11.65, 1.23], [10.83, 5.01, 4.37], [10.04, 3.46, 12.65], [7.81, 6.67, 4.12], [8.97, 6.26, 7.59], [10.7, 5.68, 10.19], [0.11, 10.61, 6.43], [6.46, 2.75, 11.75], [2.26, 7.9, 7.08], [5.2, 6.72, 2.08], [11.93, 6.42, 13.61], [11.69, 11.04, 8.83], [11.42, 13.46, 7.34], [3.21, 2.35, 10.64], [8.51, 13.52, 11.51], [4.72, 4.5, 4.34], [3.77, 0.91, 3.14]], "S": [[13.01, 5.34, 1.37], [1.01, 8.05, 9.04], [0.32, 5.3, 4.32], [11.96, 8.58, 13.86], [10.44, 3.41, 10.49], [1.01, 2.99, 10.78], [12.29, 9.48, 7.22], [7.17, 8.16, 9.57], [11.37, 1.91, 5.77], [3.7, 3.47, 8.81], [2.81, 9.41, 1.86], [6.99, 4.54, 10.57], [12.91, 13.89, 10.46], [4.46, 1.11, 5.26], [5.46, 0.61, 1.73], [8.43, 8.69, 12.93], [13.56, 11.41, 1.33], [2.69, 0.22, 10.32], [13.07, 10.26, 10.57], [1.55, 8.24, 12.51], [8.79, 4.73, 5.66], [10.71, 13.55, 2.83], [9.88, 6.78, 3.08], [5.91, 5.8, 7.37], [6.07, 0.89, 10.51], [6.92, 2.65, 7.4], [9.77, 12.31, 6.11], [12.88, 5.93, 11.6], [4.23, 6.48, 0.11], [11.8, 2.3, 13.45], [1.52, 2.55, 5.94], [2.7, 5.82, 6.78], [3.9, 6.64, 3.84], [4.31, 6.75, 10.6]], "Se": [[11.49, 5.35, 7.81], [6.15, 11.62, 4.19], [10.05, 9.29, 9.61], [2.2, 13.08, 3.07], [3.11, 3.2, 2.56], [1.04, 0.41, 13.73], [6.55, 8.7, 2.25], [9.69, 5.6, 13.55], [6.28, 12.9, 7.48], [7.71, 1.55, 4.47], [8.97, 8.35, 6.23], [1.2, 8.91, 5.2], [13.56, 1.82, 2.7], [8.02, 2.4, 13.48], [4.83, 9.98, 12.65], [9.95, 3.25, 2.56], [4.28, 2.93, 12.68], [10.84, 9.97, 3.21], [6.56, 4.81, 2.46], [1.42, 11.74, 7.97], [9.51, 0.41, 9.19], [13.31, 12.54, 5.17], [7.2, 11.53, 10.68], [4.23, 9.17, 7.48], [10.36, 11.94, 12.54], [7.49, 11.9, 0.71]]}}, "density": {"method": "The volume that VASP's r²SCAN+rVV10 gave after the learned potential's quench.", "known_error": "It was about 4% under the measured density in 32 chalcogenide glasses and films.", "g_per_cm3": 3.73}, "thermal_conductivity": {"method": "Calculated by the harmonic theory of Allen and Feldman, in r²SCAN+rVV10 without spin, by our plane-wave PAW DFT code. That relaxed the cell's atoms again at its volume, to 0.003 eV/Å, and found its force constants by perturbation theory, at 300 eV and Γ. They were interpolated to 4×4×4 wavevectors, with the long-ranged forces of the Born charges. A mode's diffusivity sums its couplings to the others by the heat flux, and we gave that sum's delta function a Gaussian's standard deviation of 0.49 meV, which is four spacings of the lower half of the modes. The modes have Bose–Einstein statistics, and the structure is frozen at every temperature. Anharmonicity, the long free paths of sound waves, any electrons' heat and a film's interfaces are left out.", "known_error": "It usually reads low, and it failed its check on changes. For about 35 chalcogenide glasses and films at room temperature, it gave a median of about 0.75 of the measured value, and 0.6 to 1.15 for eight in ten. Most bulk selenides read about 0.7, as did Ge₂Sb₂Te₅, the best-measured film, while one laboratory's films and two Te-rich glasses mostly read high. It followed the changes among bulk Ge–Ga–Se glasses, but among like tellurides it did worse than assuming none. Other temperatures are unchecked, and many such glasses soften or crystallise below 600 K.", "at_300_k_w_per_m_k": 0.209, "along_x_y_and_z_at_300_k_w_per_m_k": [0.225, 0.216, 0.187], "by_temperature_w_per_m_k": {"100 K": 0.178, "150 K": 0.195, "200 K": 0.202, "250 K": 0.207, "300 K": 0.209, "400 K": 0.212, "500 K": 0.213, "600 K": 0.214}}, "dielectric_response": {"method": "Perturbation theory in r²SCAN+rVV10 by our DFT code, on one shifted k-point, with the ions' part from the harmonic modes at Γ. One soft mode can dominate that part in a cell.", "known_error": "These weren't checked against measurements, and defect levels in a quenched cell's gap can inflate them. In 99 chalcogenide cells the electronic constant was a median 6% above that of a method in VASP, and the static one 9%. In this cell, the program warned that the k-points may be too few for this response.", "electronic_dielectric_constant": 6.97, "static_dielectric_constant": 16.0, "mean_born_charges_e": {"Ge": 2.51, "S": -1.76, "Se": -1.56}}, "run_times": ["r²SCAN+rVV10 relaxation, perturbation theory with a field and Allen–Feldman sums in our DFT code (100 atoms): 701 s on 16 vCPUs (AMD EPYC)."]}